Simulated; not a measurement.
{"formula": "Y3CSb", "space_group": "Cmmm", "property": "orbital make-up of the electronic states", "method": {"name": "r²SCAN, with Löwdin's projections of the states", "program": "our DFT code", "known_error": "In our tests on 61 crystals, our DFT code and VASP agreed within 0.05 eV on a centre and 1 point on a share nine times in ten, but another choice of orbitals often changes a share by 10 to 60% of itself, and typically moves a centre by 0.1 eV, or by 0.3 for an early metal's d and 0.7 for a metal's p."}, "notes": ["Our DFT code projects the states on free atoms' orbitals, made orthogonal by Löwdin's method, and our own script averages over energy, so counts and shares are approximate.", "A shell's centre is the mean energy of the middle 80% of its filled states, over all its element's atoms, and its marks are the means around their 10% and 90% points. Its count includes its share of the bonds, so a formally empty shell has one too.", "Energies are from the Fermi level, and states are counted down to −17 eV. A shell may have gaps between its marks, so its centre is a mean and needn't be a level. Weight in a distant band can pull a mark far out, and the centre too.", "Densities of states are of both spins, and are converged to about 5%, except beside narrow peaks and in dips. Those at the Fermi level are averaged over about 0.1 eV, so beside a steep edge they take in its tail.", "The rest of the states lies in shells that aren't named, such as most elements' outer s, or in no orbital, as between the atoms. Most metals' empty p shells aren't projected on, so their neighbours' counts and shares take in part of that weight.", "The d shell of Y is wide enough to take in part of the neighbours' states, so its weight in the filled states and at the Fermi level can be too high.", "These states are calculated without spin–orbit coupling, which would split Sb 5p."], "caution": "The crystal's structure or ground state is in some doubt; see the notes after the results.", "values": {"filled_shells": {"Y 4d": {"electrons_per_atom": 2.0, "centre_eV": null, "lower_mark_eV": null, "upper_mark_eV": -0.3}, "C 2p": {"electrons_per_atom": 3.3, "centre_eV": -2.51, "lower_mark_eV": -3.8, "upper_mark_eV": -1.6}, "Sb 5s": {"electrons_per_atom": 1.5, "centre_eV": -9.98, "lower_mark_eV": -10.3, "upper_mark_eV": -8.9}, "Sb 5p": {"electrons_per_atom": 3.8, "centre_eV": -3.29, "lower_mark_eV": -4.4, "upper_mark_eV": -2.1}}, "states_at_the_fermi_level_per_eV_per_atom": 0.46, "mean_states_per_eV_per_atom_in_ranges_from_the_fermi_level": {"−1.5 to 0 eV": 0.31, "−0.3 to 0 eV": 0.41, "0 to 0.3 eV": 0.5, "0 to 1.5 eV": 0.78}, "shares_at_the_fermi_level_percent": {"Y 4d": 85, "Sb 5p": 4, "C 2p": 3, "the rest": 8}, "states_at_the_fermi_level_per_eV_per_atom_of_its_element": {"Y 4d": 0.66, "C 2p": 0.076, "Sb 5s": 0.011, "Sb 5p": 0.083}}, "structure": {"cell": {"a": 6.758, "b": 14.503, "c": 4.829}, "sites": [["Y", "4e", 0.25, 0.25, 0], ["Y", "4g", 0.2415, 0, 0], ["Y", "4j", 0, 0.1306, 0.5], ["C", "4i", 0, 0.1269, 0], ["Sb", "4j", 0, 0.3607, 0.5]], "relaxed_in": "r²SCAN", "starting_structure": "a calculated one from the Open Quantum Materials Database"}, "ground_state": {"method": "r²SCAN", "program": "our DFT code", "energy_above_hull_meV_per_atom": 43, "magnetic_order": "none"}, "notes_on_the_results": {"notes": ["Part of Y 4d lies far down, among the s bands, which pull its lower mark down to −7.7 eV, and can pull its centre too, which comes out at −2.54 eV, so neither is given as a value.", "Within 1.5 eV of the Fermi level the density of states, per eV and atom and averaged over about 0.1 eV, is highest (1.09) at +1.40 eV. Within 1.5 eV of the Fermi level it is lowest (0.075) at −1.10 eV.", "The remaining notes are on the crystal's structure and ground state.", "The crystal lies 43 meV per atom above another structure of this formula, one from OQMD in space group Cmcm."]}, "run_times": {"this_property": ["Our DFT code, r²SCAN single point with density of states (10 atoms, 288 k-points, 1,694-point k-mesh for the density of states): 25 s on 16 vCPUs (AMD EPYC)."]}}